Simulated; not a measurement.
{"formula": "Ti2V(PO4)3", "space_group": "R-3c", "property": "phonon spectrum", "method": {"name": "harmonic phonons by finite displacements in r²SCAN+U", "program": "Our DFT code for the forces and phonopy 4.13 for the interpolation, with our own scripts for the force constants and sums", "known_error": "In our tests of r²SCAN, 11 of 136 crystals with a measured structure had an imaginary mode, and in 7 crystals whose lowest mode was at 20i to 73i cm⁻¹, VASP's lay within 9 cm⁻¹ of it."}, "notes": ["The force constants are from frozen waves at 4 distinct wavevectors, on a superlattice that is at least 17 Å across.", "The zone's boundary is listed only where a wave doubles the cell.", "The forces are those of its calculated ferrimagnetic order at 0 K.", "The dispersion's lines are in the reciprocal axes of the conventional cell, and run from Γ up to the wave that doubles the primitive cell. A point with * is interpolated, which is least sure for the lowest branches, and can make a real mode imaginary. Without the LO–TO splitting, its longitudinal modes may be too low at ζ = 0, and any interpolated point is less sure. Only the lowest and the highest modes are listed, and … stands for the rest.", "A negative frequency is an imaginary one.", "Wavevectors q are in the reciprocal axes of the conventional cell.", "The remaining notes are on the crystal's structure and ground state.", "In our tests on oxides, the gap in r²SCAN with a U missed measured ones by 0.5 eV on average, and was about as often too wide as too narrow.", "r²SCAN+U can choose the wrong magnetic order, or give one to a crystal that really has none."], "caution": "Some of these results are doubtful; see the notes after them.", "values": {"has_imaginary_modes": true, "most_imaginary_frequency_cm-1": -309, "most_imaginary_at": "Γ", "highest_frequency_cm-1": 1075, "optical_frequencies_at_gamma_cm-1": [-309, -119, 113, 113, 119, 119, 121, 131, 156, 167, 167, 170, 170, 172, 182, 182, 193, 207, 207, 209, 209, 222, 226, 226, 235, 255, 255, 258, 260, 260, 261, 261, 261, 265, 273, 273, 279, 279, 293, 297, 313, 350, 350, 350, 350, 352, 355, 364, 364, 370, 370, 389, 389, 390, 440, 454, 454, 454, 454, 470, 470, 477, 481, 529, 536, 536, 544, 544, 547, 555, 560, 560, 571, 571, 577, 602, 667, 667, 674, 674, 690, 742, 761, 966, 973, 973, 977, 977, 982, 982, 991, 991, 1003, 1030, 1038, 1038, 1038, 1038, 1043, 1059, 1059, 1061, 1061, 1063, 1075], "frequencies_at_zone_boundary_cm-1": {"q = (0, 1/2, 1)": [-232, -86, 79, 97, 100, 113, 118, 119, 127, 136, 136, 139, 153, 153, 160, 167, 177, 178, 180, 188, 189, 198, 199, 204, 212, 224, 226, 227, 243, 247, 248, 251, 254, 255, 256, 260, 265, 268, 270, 273, 278, 290, 315, 317, 325, 336, 340, 354, 358, 359, 360, 369, 372, 376, 385, 406, 407, 414, 417, 452, 460, 462, 466, 474, 475, 485, 531, 537, 543, 544, 553, 556, 558, 561, 566, 572, 573, 588, 649, 662, 667, 670, 673, 685, 773, 799, 969, 969, 976, 977, 980, 983, 984, 985, 1006, 1009, 1018, 1020, 1038, 1041, 1042, 1042, 1049, 1053, 1058, 1061, 1064, 1067], "q = (1/2, 0, 1/2)": [-192, -192, 90, 90, 102, 102, 113, 113, 126, 126, 141, 141, 153, 153, 169, 169, 186, 186, 193, 193, 203, 203, 205, 205, 212, 212, 218, 218, 238, 238, 250, 250, 255, 255, 267, 267, 270, 270, 279, 279, 283, 283, 313, 313, 329, 329, 341, 341, 353, 353, 372, 372, 376, 376, 387, 387, 413, 413, 447, 447, 458, 458, 467, 467, 479, 479, 532, 532, 547, 547, 551, 551, 557, 557, 568, 568, 577, 577, 644, 644, 670, 670, 683, 683, 769, 769, 969, 969, 976, 976, 980, 980, 983, 983, 1005, 1005, 1025, 1025, 1036, 1036, 1045, 1045, 1049, 1049, 1060, 1060, 1072, 1072], "q = (0, 0, 3/2)": [-141, -141, 107, 107, 107, 107, 124, 124, 124, 124, 138, 138, 157, 157, 177, 177, 177, 177, 184, 184, 199, 199, 199, 199, 209, 209, 235, 235, 246, 246, 246, 246, 258, 258, 264, 264, 264, 264, 277, 277, 277, 277, 307, 307, 330, 330, 352, 352, 352, 352, 362, 362, 362, 362, 397, 397, 413, 413, 413, 413, 460, 460, 460, 460, 483, 483, 546, 546, 546, 546, 548, 548, 566, 566, 574, 574, 574, 574, 667, 667, 667, 667, 676, 676, 804, 804, 973, 973, 973, 973, 988, 988, 988, 988, 1002, 1002, 1026, 1026, 1038, 1038, 1038, 1038, 1050, 1050, 1059, 1059, 1059, 1059]}, "dispersion_cm-1": {"(ζ, 0, 0)": {"ζ = 0": [-309, -119, 0, 0, 0, 113, 113, 119, 119, 121, 131, 156, 167, 167, 170, 170, 172, 182, 182, 193, 207, 207, 209, 209, "…", 1043, 1059, 1059, 1061, 1061, 1063, 1075], "ζ = 3/4*": [-197, -129, 78, 92, 104, 111, 122, 122, 134, 134, 141, 142, 151, 151, 159, "…", 1052, 1057, 1061, 1065, 1069], "ζ = 3/2": [-232, -86, 79, 97, 100, 113, 118, 119, 127, 136, 136, 139, 153, 153, 160, "…", 1053, 1058, 1061, 1064, 1067]}, "(ζ, ζ, 0)": {"ζ = 0": [-309, -119, 0, 0, 0, 113, 113, 119, 119, 121, 131, 156, 167, 167, 170, 170, 172, 182, 182, 193, 207, 207, 209, 209, "…", 1043, 1059, 1059, 1061, 1061, 1063, 1075], "ζ = 1/3*": [-188, -163, 67, 91, 92, 107, 114, 118, 121, 129, 140, 146, 150, 159, 161, "…", 1053, 1059, 1062, 1067, 1070], "ζ = 1/2": [-232, -86, 79, 97, 100, 113, 118, 119, 127, 136, 136, 139, 153, 153, 160, "…", 1053, 1058, 1061, 1064, 1067]}, "(0, 0, ζ)": {"ζ = 0": [-309, -119, 0, 0, 0, 113, 113, 119, 119, 121, 131, 156, 167, 167, 170, 170, 172, 182, 182, 193, 207, 207, 209, 209, "…", 1043, 1059, 1059, 1061, 1061, 1063, 1075], "ζ = 3/4*": [-242, -122, 54, 54, 92, 113, 113, 126, 126, 127, 143, 150, 152, 152, 164, 165, 165, 183, 183, 193, 195, 195, "…", 1039, 1039, 1056, 1059, 1059, 1063, 1063, 1067], "ζ = 3/2": [-141, -141, 107, 107, 107, 107, 124, 124, 124, 124, 138, 138, 157, 157, 177, 177, 177, 177, 184, 184, 199, 199, 199, 199, 209, 209, 235, 235, 246, 246, 246, 246, 258, 258, 264, 264, 264, 264, 277, 277, 277, 277, 307, 307, "…", 1002, 1002, 1026, 1026, 1038, 1038, 1038, 1038, 1050, 1050, 1059, 1059, 1059, 1059]}}, "density_of_states": {"bin_width_cm-1": 100, "percent_of_modes": [2, 16, 19, 13, 9, 11, 6, 2, 0, 8, 13], "percent_imaginary": 1.9}, "mean_frequency_cm-1": null, "zero_point_energy_meV_per_atom": null, "vibrational_entropy_J_per_K_mol_atoms": null, "isochoric_heat_capacity_J_per_K_mol_atoms": null}, "structure": {"cell": {"a": 8.616, "c": 20.692}, "sites": [["Ti", "12c", 0, 0, 0.1436], ["V", "6b", 0, 0, 0], ["P", "18e", 0.2939, 0, 0.25], ["O", "36f", 0.0062, 0.1964, 0.3105], ["O", "36f", 0.0185, 0.1847, 0.9235]], "relaxed_in": "r²SCAN+U (U = 1.4 eV on Ti and 1 eV on V)", "starting_structure": "a calculated one from the Materials Project"}, "ground_state": {"method": "r²SCAN+U", "program": "our DFT code", "energy_above_hull_meV_per_atom": 15, "magnetic_order": "ferrimagnetic", "kind_of_order_is_decided_in_this_method": false}, "notes_on_the_results": {"notes": ["With so small a gap the electrons are smeared by 0.15 eV, as a metal's are, which can put some of them across it.", "The band gap in r²SCAN+U is too small for Born charges, so the LO–TO splitting is left out near Γ, and the top of each band of modes may be too low. So may the highest frequency, and any gap between the bands may be too wide or not be real.", "There are imaginary modes at 4 of the 4 wavevectors that were calculated. The lowest calculated mode is 309i cm⁻¹ at Γ. It has 90% of its kinetic energy on O. O moves furthest. So the crystal, as calculated, would distort at 0 K.", "The sums over the modes don't count as values, since they need every mode to be real. With every imaginary mode, which is 1.9% of all, taken as a real one of the same size, the sums over the zone give a mean frequency of 484 cm⁻¹, a zero-point energy of 90.1 meV per atom, and at 298 K an entropy of 15.3 and a heat capacity of 16.4 J/(K·mol of atoms). The lowest gap in the spectrum runs from 486 to 528 cm⁻¹.", "The remaining notes are on the crystal's structure and ground state.", "The magnetic order is undecided, since the lowest states are too close to rank with confidence."]}, "run_times": {"this_property": ["Our DFT code, r²SCAN+U single point, 86 runs (spin-polarised): from 51 s (36 atoms, 128 k-points) to 15 min (72 atoms, 64 k-points) on 16 vCPUs, summing to 8.6 h.", "phonopy, phonon spectrum and thermal properties from given force constants (36 atoms): 2 s on 4 vCPUs (AMD EPYC).", "phonopy, phonon density of states from given force constants (36 atoms): 2 s on 4 vCPUs (AMD EPYC).", "phonopy, phonon dispersion from given force constants (36 atoms): 2 s on 4 vCPUs (AMD EPYC).", "Together these used 137 vCPU-hours."]}}